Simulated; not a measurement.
{"formula": "AgMn5I12", "space_group": "C2/m", "property": "orbital make-up of the electronic states", "method": {"name": "r²SCAN+U+rVV10 (U = 1.7 eV on Mn), with Löwdin's projections of the states", "program": "our DFT code", "known_error": "In our tests on eleven compounds of Cr to Ni, VASP's U, which acts on other orbitals than our DFT code's, gave the d states 1 to 9 points more of the valence edge, in one made the lowest empty state another band's, and moved the d states' centre up by up to 0.4 eV and the anion's p down by up to 0.6 in the five where those were compared, while another choice of orbitals often changes a share by 10 to 60% of itself."}, "notes": ["Our DFT code projects the states on free atoms' orbitals, made orthogonal by Löwdin's method, and our own script averages over energy, so counts and shares are approximate.", "A shell's centre is the mean energy of the middle 80% of its filled states, over all its element's atoms, and its marks are the means around their 10% and 90% points. Its count includes its share of the bonds, so a formally empty shell has one too.", "Energies are from the Fermi level, and states are counted down to −12 eV, or −17 for I 5p. A shell may have gaps between its marks, so its centre is a mean and needn't be a level. Weight in a distant band can pull a mark far out, and the centre too.", "The U lowers the filled states of the shell that it acts on and raises the empty ones, so these figures depend on its size.", "Densities of states are of both spins, and are converged to about 5%, except beside narrow peaks and in dips. Those at the Fermi level are averaged over about 0.1 eV, so beside a steep edge they take in its tail.", "The rest of the states lies in shells that aren't named, such as most elements' outer s, or in no orbital, as between the atoms. Most metals' empty p shells aren't projected on, so their neighbours' counts and shares take in part of that weight.", "These states are calculated without spin–orbit coupling, which would split I 5p.", "The remaining notes are on the crystal's structure and ground state.", "r²SCAN+U+rVV10 can choose the wrong magnetic order, or give one to a crystal that really has none."], "caution": "The crystal's structure or ground state is in some doubt; see the notes after the results.", "structure": {"cell": {"a": 7.131, "b": 12.448, "c": 13.878, "beta": 99.35}, "sites": [["Ag", "2a", 0, 0, 0], ["Mn", "2d", 0, 0.5, 0.5], ["Mn", "4g", 0, 0.331, 0], ["Mn", "4h", 0, 0.1664, 0.5], ["I", "4i", 0.1274, 0, 0.3776], ["I", "4i", 0.2956, 0, 0.8795], ["I", "8j", 0.128, 0.3335, 0.3781], ["I", "8j", 0.2141, 0.1712, 0.1241]], "relaxed_in": "r²SCAN+U+rVV10 (U = 1.7 eV on Mn)", "starting_structure": "a calculated one from the Alexandria database"}, "values": {"filled_shells": {"Ag 4d": {"electrons_per_atom": 9.8, "centre_eV": -3.38, "lower_mark_eV": -4.1, "upper_mark_eV": -1.7}, "Mn 3d": {"electrons_per_atom": 5.2, "centre_eV": -4.05, "lower_mark_eV": -4.6, "upper_mark_eV": -2.1}, "I 5p": {"electrons_per_atom": 5.5, "centre_eV": -2.13, "lower_mark_eV": -4.0, "upper_mark_eV": -0.5}}, "states_at_the_fermi_level_per_eV_per_atom": 0.31, "mean_states_per_eV_per_atom_in_ranges_from_the_fermi_level": {"−1.5 to 0 eV": 0.88, "−0.3 to 0 eV": 0.62, "0 to 0.3 eV": 0.19, "0 to 1.5 eV": 0.037}, "shares_at_the_fermi_level_percent": {"I 5p": 82, "Ag 4d": 13, "Mn 3d": 3, "the rest": 1}, "states_at_the_fermi_level_per_eV_per_atom_of_its_element": {"Ag 4d": 0.74, "Mn 3d": 0.037, "I 5p": 0.38}}, "ground_state": {"method": "r²SCAN+U+rVV10", "program": "our DFT code", "energy_above_hull_meV_per_atom": 14, "magnetic_order": "ferromagnetic", "kind_of_order_is_decided_in_this_method": false}, "notes_on_the_results": {"notes": ["Within 1.5 eV of the Fermi level the density of states, per eV and atom and averaged over about 0.1 eV, is highest (1.47) at the lower end of that range. Within 1.5 eV of the Fermi level it is lowest (0.000) at +1.45 eV.", "The remaining notes are on the crystal's structure and ground state.", "The crystal's relaxation moved far from the starting structure.", "The magnetic order is undecided, since the lowest states are too close to rank with confidence.", "The electrons with a U may settle in several states, and this is the lowest that a search found in this cell.", "The ground state's Fermi level lies about 0.2 eV below a gap of about 2.4 eV, with 1 hole between them for every 18 atoms.", "The crystal comes out as a metal with its U, which suits insulators: a U favours moments, and an order of charges or orbitals that would open a gap can be missed."]}, "run_times": {"this_property": ["Our DFT code, r²SCAN+U+rVV10 single point with density of states (18 atoms, 108 k-points, 605-point k-mesh for the density of states, spin-polarised): 7.8 min on 16 vCPUs (Intel Xeon)."]}}